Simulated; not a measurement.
{"formula": "LaY7O12", "space_group": "C2/c", "property": "core-level shift in X-ray photoemission", "of": {"line": "O 1s", "reference": "IrO₂, in space group 136"}, "method": {"name": "r²SCAN without spin–orbit coupling, with a core electron taken out of one atom in a supercell of 40 atoms, and the valence electrons relaxed (ΔSCF). Our own script subtracts the reference crystal's result", "program": "VASP 6.6.1, with our DFT code and pydefect 0.10.1 for a charged supercell's images", "known_error": "In our tests on 16 lines of oxides with a gap, 11 shifts were 0.4 to 1.5 eV above the measured ones, by 1.1 on average, and the others, which were Ti's and those of the narrow-gap Bi₂O₂Se, were up to 0.8 below them."}, "notes": ["The hole leaves the supercell charged. The screening part includes a correction of +0.65 eV for its periodic images, with the electrons' permittivity of 3.8 that our DFT code gives in r²SCAN.", "Counted from the valence band's top, as the known error's measurements of such crystals are too, a shift tells as much of that top as of the atom's charge. Counted from the Fermi level, as most spectra are, the line would lie higher by up to that top's real distance from the conduction band. The top is r²SCAN's, whose error differs between kinds of state, so a small shift between two crystals with unlike tops may be the functional's.", "The sites of O are numbered as the structure lists them, and a value without a site is the mean over its atoms.", "A positive shift is a higher binding energy than the reference's. The initial-state part is from the level's depth in the ground state, and the screening part is positive where the hole is screened less well than in the reference. Satellites, vibrations and surfaces are left out.", "The level's depth is from the crystal's own cell, and the screening part from two runs of the supercell with the same settings, with the hole and without. There the hole's atom is a species of its own, and the others may have softer PAW files.", "The reference was calculated at its measured structure.", "The remaining notes are on the crystal's structure and ground state.", "The gap in r²SCAN is typically 20 to 30% too narrow, by our tests."], "structure": {"cell": {"a": 15.083, "b": 10.706, "c": 10.697, "beta": 134.75}, "sites": [["La", "4a", 0, 0, 0], ["Y", "4b", 0, 0.5, 0], ["Y", "4e", 0, 0.2235, 0.25], ["Y", "4e", 0, 0.7151, 0.25], ["Y", "8f", 0.2194, 0.2513, 0.721], ["Y", "8f", 0.2463, 0.4982, 0.5269], ["O", "8f", 0.0967, 0.3718, 0.4577], ["O", "8f", 0.1067, 0.1333, 0.7555], ["O", "8f", 0.1278, 0.3584, 0.0296], ["O", "8f", 0.1333, 0.1453, 0.2381], ["O", "8f", 0.1407, 0.404, 0.7699], ["O", "8f", 0.1463, 0.107, 0.5146]], "relaxed_in": "r²SCAN", "starting_structure": "an ordered model of a disordered alloy, made by putting other elements into a structure from the Materials Project or the Crystallography Open Database and relaxing it with the learned potential PET-OMat"}, "values": {"binding_energy_from_the_valence_band_top_eV": 527.45, "binding_energy_shift_eV": -2.55, "initial_state_part_eV": -4.18, "screening_part_eV": 1.63, "binding_energy_from_the_valence_band_top_by_site_eV": {"O1": 527.47, "O2": 527.42, "O3": 527.44, "O4": 527.45, "O5": 527.49, "O6": 527.4}, "binding_energy_shift_by_site_eV": {"O1": -2.53, "O2": -2.58, "O3": -2.56, "O4": -2.55, "O5": -2.51, "O6": -2.6}, "initial_state_part_by_site_eV": {"O1": -4.2, "O2": -4.16, "O3": -4.2, "O4": -4.16, "O5": -4.17, "O6": -4.2}, "screening_part_by_site_eV": {"O1": 1.67, "O2": 1.58, "O3": 1.64, "O4": 1.61, "O5": 1.66, "O6": 1.6}, "counted_from": "the valence band's top", "reference_counted_from": "the Fermi level"}, "ground_state": {"method": "r²SCAN", "program": "our DFT code", "energy_above_hull_meV_per_atom": 13, "magnetic_order": "none"}, "run_times": {"this_property": ["Our DFT code, r²SCAN DFPT permittivity and Born charges with their ground state (40 atoms, 24 k-points, further k-points of its own for the field's response): 34 s on 16 vCPUs (AMD EPYC).", "pydefect, image-charge correction: 2 s on 4 vCPUs (AMD EPYC).", "Its runs, timed or not, include those on its reference."]}}